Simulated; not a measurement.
{"film": "amorphous InGaZnO₄ of low density (5.53 g/cm³)", "defect": "one added O", "series": "Added O atoms in amorphous InGaZnO₄ of low density (5.53 g/cm³), from site to site", "method": "Plane-wave PAW DFT in our DFT code, at the one k-point (¼, ¼, ¼) and at the film's own fixed lattice. r²SCAN found the structures, with the middle of a smooth cutoff at 330 eV in the searches and then at 540 eV. HSE06, DD-PBE0 and HISS are single points at those structures, at 510 eV. DD-PBE0 has 1/ε∞ = 0.292 of exact exchange, by the film's calculated ε∞, and HISS is a double range-separated hybrid. An even number of electrons was relaxed without spin, and then tested for a lower magnetic state in r²SCAN, but in the hybrids only at a peroxide's saddles with a narrow gap. \"HSE06, relaxed\" is no single point, but has each structure converged again in HSE06. At each charge DFT relaxed starting structures about the site. Where a first round of those gave a form of the wanted sort, with an even number of electrons, a learned potential proposed more. The lowest form of that sort was taken, which needn't be the lowest in the cell. Where hops were searched, it then settled, step by step, into any lower minimum that it reaches with its charge kept, either over less than 0.2 eV or, if that minimum is no hop away, by a way no higher than its lowest hop. The film wasn't annealed about it. At −2 the added O is an oxide ion like the rest, and is taken to be the one that is left over when all O are matched to the perfect film's sites by the least movement. At 0 two O are bonded, as a peroxide. The first starts lay within about 3.5 Å of the chosen O, and were followed wherever they relaxed to. The charge −1, which has one hole within 4.2 Å of the added O, was searched from their forms. A single hole counts as trapped if two atoms have at least 0.45 of its spin in r²SCAN, by Hirshfeld's moments. r²SCAN tends to spread a hole, and to distort the film too little about it. It may find none where a hybrid would, and the hybrids' single points may bind one too weakly. That, or a missed form, would make the correlation energy U too low. So a hole was also relaxed in HSE06 directly, with the metals pushed back from one O near the defect, and the spin set there. It began from r²SCAN's lowest minimum, or from the form with no hole, and r²SCAN's starts may include its result. In \"HSE06, relaxed\", levels and comparisons between sites take the lower of the two forms, unless that hole went over 4.2 Å away. Where it's over 0.1 eV the lower, those comparisons leave out the other methods' values that involve this charge, as a film's means always do. They leave out those values in every method where HSE06's hole didn't stay at the defect, and r²SCAN's lies over 0.2 eV above one that spread or went elsewhere. A formation energy has the Fermi level at the same method's conduction edge, counts O from ½O₂ at rest, and has Kumagai and Oba's correction for a charge's images. A level (q/q′) is the Fermi level at which those charges' lowest forms tie. Unless they say otherwise, levels are counted from the same method's conduction edge in the perfect cell, with its atoms at rest, so a positive one is in the band. The valence edge is that cell's highest filled level, and a level under it means that the holes would rather be in the band. Two charges' forms may lie at different places, and what is calculated from both then includes the energy of that move. The edges are from a 2×2×2 mesh through Γ. Electrons that spread over more than a quarter of the atoms are the band's, and give no value. Atoms' charges and spins, lengths and harmonic wavenumbers are r²SCAN's, the last with all but the defect's own atoms held. A free energy adds the ideal gases, those atoms' modes and an O₂'s spin states, less the chosen O's three modes for each O of the film that those atoms include or replace, and no other change in the film's vibrations or edges. To see whether the glass itself had relaxed, each of r²SCAN's forms was undone and relaxed, which can miss a gain. A form one hop away wasn't, and may include one. It's the end of a hop that was recorded, and others may end lower. In, Ga and Zn count as bonded to O, F or N within 2.65, 2.35 and 2.5 Å, and to Cl within 0.35 more. Two anions are bonded within 2.1 Å, or 2.3 with Cl. A metal's count of O leaves out an added O₂. Its bond to O is broken or made if it passes that length by 0.15 Å on both sides. Coordinates are in Å from the middle of the defect's anions, or from the O that has most of a lone hole, as are a form's distances to the chosen site and to other forms. The film's change leaves out any atom that is added or taken out, with its bonds.", "film's_making": "The film is modelled by 8 cubic, periodic and stoichiometric cells of 168 atoms, with no surface and no hydrogen of their own. A learned potential cooled each from a melt, at 10 K/ps from 1,900 to 700 K, in a swollen box that it then released, which left it less dense, with wider voids. r²SCAN relaxed the cells to zero pressure, though a cube keeps a shear stress of about 1 GPa, and aged them: it put a vacancy (neutral, and +2) or a proton at each O, or a hydride beside each metal atom, relaxed, undid that and relaxed again, and kept any form that was over 0.04 eV lower with no O–O or metal–metal bond. A wider search can still find lower ones. A sputtered or ALD film isn't made so, and its structure may differ.", "known_errors": "At 30 sites of ten such defects in three compositions, r²SCAN's search was repeated with up to twice the starts and other random shakes. Of their 55 forms, 51 kept their energy within 0.05 eV. The other four differed by 0.3 to 0.5 eV (20 to 35% of r²SCAN's mean gap), two each way, so a search can miss a lower form. In cells four times as large, relaxed again in r²SCAN at the lower cutoff and with no new search, 55 formation energies moved by 0.13 eV, and 39 levels by 0.12 (root mean squares; both about 9% of that gap). Those of charged added O, of two holes and of two trapped electrons moved by up to 0.5. At the same structures, 16 r²SCAN levels differed in VASP by 0.04 eV, and 47 formation energies by 0.08 (root mean squares; 3 and 6% of that gap). From each method's conduction edge, 27 two-electron levels of added O, and of N, F or Cl in an O's place, lay on average 0.60 eV higher in r²SCAN than in the RPA with G₀W₀'s edge, and 0.42 higher in HSE06 (20 and 14% of G₀W₀'s gap). DD-PBE0's and HISS's differed from the RPA's by 2 and 4% of it (root mean squares).", "lab_check": "No energy or level of this defect in an amorphous film was compared with a measurement, so those and their trends with composition are unchecked. We found no sound measured energy of a peroxide of In, Ga or Zn. In crystals, the enthalpies of making Li₂O₂, SrO₂ and BaO₂ from their metals' oxides and O₂ were compared with measured ones, at 298 K and with r²SCAN's harmonic modes. HSE06's were too high by 0.29 eV for each added O (a root mean square; 49% of their size), which misses our bar of 0.2 eV, DD-PBE0's by 49%, HISS's by 41% and r²SCAN's by 27%. HSE06's changes between metals were off by 17% of the measured changes, within our bar of 50%. HSE06's gap of amorphous InGaZnO₄ is 21% under measured ones, and DD-PBE0's and HISS's are 8 to 9% over.", "cell": {"atoms": "In24 Ga24 Zn24 O96", "side_Å": 13.13, "film's_density_g/cm³": 5.53}, "site": "cell 3, site 93, an O that was chosen at random, apart from its cell's others", "cell's_gap_eV": {"r²SCAN": 1.5, "HSE06": 2.61, "DD-PBE0": 3.72, "HISS": 3.56, "HSE06, relaxed": 2.78}, "calculated_static_permittivity_in_the_correction": 11.0, "charges": [{"charge": "0", "starting_structures": "45", "it_is": "a peroxide ion", "bonds": ["O–O at 1.491 Å"], "its_anions": [{"atom": "O", "its_metals_(and_how_many_O_each_has)": "Ga at 1.86 Å (4 O)", "Bader_charge_e": -0.67}, {"atom": "O", "its_metals_(and_how_many_O_each_has)": "Zn at 2.12 Å (4 O), Zn at 2.14 Å (4 O), In at 2.22 Å (6 O)", "Bader_charge_e": -0.73}], "from_the_chosen_site_Å": 3.24, "film's_change": {"furthest_move": "O by 0.49 Å", "bonds_broken": "1 Ga–O"}, "its_own_atoms'_wavenumbers_cm⁻¹": [878, 527, 377, 355, 237, 158], "to_add_for_a_free_energy_eV": {"against": "0.2 bar of O₂"}}, {"charge": "−1", "starting_structures": "21", "its_anions": [{"atom": "O", "Bader_charge_e": -1.11, "spin": 0.31}], "atoms_with_at_least_0.1_of_the_hole's_spin": [{"atom": "O", "Bader_charge_e": -1.11, "spin": 0.31, "is_the_defect's_own_atom": true}, {"atom": "O", "its_metals_(and_how_many_O_each_has)": "Zn at 1.86 Å (4 O), Zn at 2.01 Å (5 O), In at 2.31 Å (6 O), In at 2.50 Å (6 O)", "Bader_charge_e": -1.16, "spin": 0.26, "from_the_first_Å": 3.26, "is_the_defect's_own_atom": false}, {"atom": "O", "its_metals_(and_how_many_O_each_has)": "Ga at 1.81 Å (4 O), Zn at 1.88 Å (4 O), Ga at 1.93 Å (5 O)", "Bader_charge_e": -1.23, "spin": 0.11, "from_the_first_Å": 2.54, "is_the_defect's_own_atom": false}, {"atom": "Zn", "Bader_charge_e": 1.39, "spin": 0.1, "from_the_first_Å": 1.96, "is_the_defect's_own_atom": false}], "from_the_chosen_site_Å": 8.94, "film's_change": {"furthest_move": "Zn by 1.35 Å", "move_over_0.5_Å": "4 Zn and 1 In", "bonds_broken": "1 In–O and 5 Zn–O", "bonds_made": "2 In–O and 3 Zn–O"}, "of_which_the_images'_correction_in_r²SCAN_eV": 0.12, "the_hole_as_it_relaxed_in_HSE06_directly,_with_that_method's_lengths_and_spins": {"its_anions": [{"atom": "O", "its_metals_(and_how_many_O_each_has)": "Zn at 1.95 Å (4 O), Ga at 2.06 Å (5 O), Zn at 2.06 Å (4 O)", "spin": 0.78}], "atoms_with_at_least_0.1_of_the_hole's_spin": [{"atom": "O", "its_metals_(and_how_many_O_each_has)": "Zn at 1.95 Å (4 O), Ga at 2.06 Å (5 O), Zn at 2.06 Å (4 O)", "spin": 0.78, "is_the_defect's_own_atom": true}, {"atom": "O", "its_metals_(and_how_many_O_each_has)": "In at 2.10 Å (6 O), In at 2.11 Å (6 O), In at 2.22 Å (6 O)", "spin": 0.12, "from_the_first_Å": 2.54, "is_the_defect's_own_atom": false}], "from_the_chosen_site_Å": 8.81, "from_the_other_charges'_forms_Å": {"0": 6.8, "−2": 0.4}, "film's_change": {"furthest_move": "Zn by 1.39 Å", "move_over_0.5_Å": "4 Zn and 1 In", "bonds_broken": "1 In–O, 1 Ga–O and 6 Zn–O", "bonds_made": "2 In–O and 3 Zn–O"}}}, {"charge": "−2", "starting_structures": "39", "it_is": "an oxide ion", "its_anions": [{"atom": "O", "its_metals_(and_how_many_O_each_has)": "Zn at 1.90 Å (4 O), Ga at 1.93 Å (5 O), Zn at 1.99 Å (4 O)", "Bader_charge_e": -1.29}], "from_the_chosen_site_Å": 8.98, "film's_change": {"furthest_move": "Zn by 1.34 Å", "move_over_0.5_Å": "4 Zn and 1 In", "bonds_broken": "1 In–O and 5 Zn–O", "bonds_made": "2 In–O and 3 Zn–O"}, "its_own_atoms'_wavenumbers_cm⁻¹": [589, 427, 334], "highest_filled_Kohn–Sham_level,_where_it's_over_the_valence_edge_and_lies_at_the_defect,_from_the_conduction_edge_eV": {"r²SCAN": -0.75, "HSE06": -1.88, "DD-PBE0": -2.99, "HISS": -2.79, "HSE06, relaxed": -1.92}, "of_which_the_images'_correction_in_r²SCAN_eV": 0.49, "to_add_for_a_free_energy_eV": {"against": "0.2 bar of O₂", "100 °C": 0.39}}], "between_the_charges'_forms_in_r²SCAN_Å": {"0 and −1": 7.0, "0 and −2": 7.1, "−1 and −2": 0.2}, "stablest_of_these_charges_at_the_conduction_edge,_before_any_hop": {"r²SCAN": "−2", "HSE06": "−2", "DD-PBE0": "−2", "HISS": "−2", "HSE06, relaxed": "−2"}, "those_methods_agree_on_it": true, "notes": ["At charge −2, this is the form into which it settled while its hops were searched, 1.05 eV under the first search's lowest in r²SCAN.", "At charge −1, the film doesn't go back once the defect is undone, but in r²SCAN stays 0.24 eV over where it began.", "At charge −2, the film doesn't go back once the defect is undone, but in r²SCAN stays 0.24 eV over where it began.", "HSE06's relaxation of the perfect film moved an atom by 0.6 Å, so its formation energies may include a change of the film's own."], "note_on_the_runs": "A run of rough relaxations has up to four, with the time of all and the steps of the longest.", "run_times": ["rough r²SCAN relaxations of a search, in our DFT code, 54 runs (168 to 169 atoms): 122 to 1,657 s each on 4 vCPUs (AMD EPYC, AMD EPYC 9755, Intel Xeon).", "relaxations with a learned potential, and not DFT, 2 runs (169 atoms): 7 to 8 s each on one shared H100.", "r²SCAN relaxation and single point, in our DFT code, 9 runs (168 to 169 atoms): 216 to 838 s each on 8 vCPUs (AMD EPYC, AMD EPYC 9755, Intel Xeon).", "single points in HSE06, DD-PBE0, HISS, with the search for lower states, in our DFT code, 6 runs (169 atoms): 42 to 188 s each on one H100.", "HSE06 relaxation and single point, in our DFT code, 9 runs (169 atoms): 24 to 103 s each on one H100.", "r²SCAN force constants by finite differences, in our DFT code, 4 runs (168 to 169 atoms): 300 to 565 s each on 8 vCPUs (AMD EPYC, Intel Xeon).", "the molecule O₂ in each method, in our DFT code (2 atoms): 229 s on 8 vCPUs (AMD EPYC).", "rough r²SCAN relaxations of a search, in our DFT code (168 atoms): 63 s on 8 vCPUs (AMD EPYC).", "single points in HSE06, DD-PBE0, HISS, with the search for lower states, in our DFT code (168 atoms): 55 s on one H200.", "HSE06 relaxation and single point, in our DFT code (168 atoms): 26 s on one H200.", "single points in r²SCAN, HSE06, DD-PBE0, HISS, with the search for lower states, in our DFT code (168 atoms): 135 s on one H200.", "single points in HSE06, with the search for lower states, in our DFT code (168 atoms): 38 s on one H200."]}